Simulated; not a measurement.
{"formula": "CoNiSi", "space_group": "Pnma", "property": "plasma frequency and Fermi velocity", "method": {"name": "r²SCAN", "program": "The DFT code and BoltzTraP2 26.3.1", "known_error": "In our tests on 28 metals, its plasma frequencies missed the measured ones by 13% in the median and were mostly too high, most of all in the magnets Fe and FeSn, at 1.7 and 2.6 times the measured."}, "notes": ["BoltzTraP2 interpolated the bands from 1820 irreducible k-points. The sums over the Fermi surface are at 300 K, without spin–orbit coupling. The plasma frequency is Drude's, unscreened. All electrons are taken to have one mean free path λ, which isn't calculated. Correlations that make electrons heavier are left out.", "These are the figures of the magnetic order that is given, and can change much with that order.", "The remaining notes are on the crystal's structure and ground state.", "A crystal with this formula and space group has been made, but this one began from another, predicted structure, and needn't have the same arrangement of atoms.", "r²SCAN puts the magnetic metals Cr, Fe and Co too low in energy beside many of their compounds, so one that has been made can seem unstable, most of all where that element is among its competing phases.", "r²SCAN can give a metal moments that are too large, or that the real one lacks, and can choose the wrong order."], "structure": {"cell": {"a": 4.869, "b": 3.697, "c": 7}, "sites": [["Co", "4c", 0.1749, 0.25, 0.0649], ["Ni", "4c", 0.0384, 0.25, 0.7142], ["Si", "4c", 0.2097, 0.25, 0.3928]], "relaxed_in": "r²SCAN", "starting_structure": "a calculated one from the Alexandria database"}, "values": {"plasma_frequency_eV": 3.25, "rms_fermi_velocity_1e5_m_per_s": 3.11, "resistivity_times_mean_free_path_1e-16_ohm_m2": 16.1, "lowest_plasma_frequency_eV": 2.88, "highest_plasma_frequency_eV": 3.43, "resistivity_times_mean_free_path_along_best_axis_1e-16_ohm_m2": 13.8, "resistivity_times_mean_free_path_along_worst_axis_1e-16_ohm_m2": 19.4, "spin_polarisation_of_current_percent": 18}, "ground_state": {"method": "r²SCAN", "program": "dft", "energy_above_hull_meV_per_atom": 16, "magnetic_order": "ferromagnetic"}, "notes_on_the_results": {"notes": ["The plasma frequency is 3.43 eV along b, 3.40 along a and 2.88 along c, with a root mean square of 3.25.", "The resistivity times λ is 13.8 × 10⁻¹⁶ Ω m² along a, 16.1 along b and 19.4 along c, with a harmonic mean of 16.1.", "The mean plasma frequency is 2.49 eV for the majority spin and 2.08 eV for the minority spin, which add in squares. In these sums the two spins have 0.14 and 0.30 states per eV and atom, with root-mean-square velocities of 4.28 and 2.41 × 10⁵ m/s. With one relaxation time, the current's spin polarisation is 18%, in favour of the majority spin.", "The remaining notes are on the crystal's structure and ground state.", "Another structure of this formula, one from the Materials Project in space group Pnma too but with its atoms arranged differently, lies 10 meV per atom below the crystal."]}, "run_times": {"this_property": ["r²SCAN single point with band energies, 11 runs (12 atoms, 768 k-points, spin-polarised): from 25 s (bands at 455 k-points) to 84 s (bands at 356 k-points) on 16 vCPUs, summing to 8.6 min.", "BoltzTraP2, band interpolation and Boltzmann transport, 4 runs (12 atoms, 16 bands): from 6 s (108 irreducible k-points) to 19 s (1,820 irreducible k-points) on 4 vCPUs, summing to 41 s.", "Together these used 2.3 vCPU-hours."]}}